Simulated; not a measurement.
{"formula": "C11H12Cl3NO3", "space_group": "P-1", "property": "band gap", "method": {"name": "HSE06, without phonons or spin–orbit coupling, but for the values that name the coupling", "program": "dft", "known_error": "In our tests on crystals of molecules or rare-gas atoms, HSE06's gap was 2 to 4.6 eV narrower than our G₀W₀'s and 3.8 narrower than one measured band gap, though 0.3 above one edge of absorption."}, "notes": ["Coordinates of k are in the reciprocal axes of the conventional cell."], "structure": {"cell": {"a": 6.332, "b": 9.497, "c": 11.324, "alpha": 89.87, "beta": 77.06, "gamma": 84.54}, "sites": [["C", "2i", 0.0306, 0.3985, 0.265], ["C", "2i", 0.0994, 0.2985, 0.4505], ["C", "2i", 0.1222, 0.6838, 0.4967], ["C", "2i", 0.1131, 0.4432, 0.1362], ["C", "2i", 0.1913, 0.5848, 0.682], ["C", "2i", 0.1752, 0.3396, 0.3321], ["C", "2i", 0.1927, 0.2208, 0.0204], ["C", "2i", 0.2341, 0.5758, 0.1313], ["C", "2i", 0.2677, 0.6259, 0.5633], ["C", "2i", 0.3177, 0.0267, 0.8847], ["C", "2i", 0.4343, 0.0559, 0.7556], ["H", "2i", -0.0271, 0.4676, 0.0954], ["H", "2i", 0.1269, 0.6602, 0.186], ["H", "2i", 0.1435, 0.0299, 0.8903], ["H", "2i", 0.1817, 0.7169, 0.4046], ["H", "2i", 0.213, 0.2506, 0.5012], ["H", "2i", 0.1939, 0.6866, 0.9897], ["H", "2i", 0.3049, 0.5429, 0.7355], ["H", "2i", 0.3479, 0.3224, 0.2906], ["H", "2i", 0.3791, 0.9223, 0.9094], ["H", "2i", 0.3773, 0.5534, 0.17], ["H", "2i", 0.425, 0.3471, 0.0372], ["H", "2i", 0.441, 0.6152, 0.5236], ["O", "2i", 0.0025, 0.1963, 0.0299], ["O", "2i", 0.3071, 0.6184, 0.0101], ["O", "2i", 0.3639, 0.1288, 0.9639], ["N", "2i", 0.2618, 0.3335, 0.0634], ["Cl", "2i", 0.2781, 0.9642, 0.2602], ["Cl", "2i", 0.3517, 0.233, 0.7175], ["Cl", "2i", 0.3572, 0.9333, 0.6588]], "relaxed_in": "r²SCAN+rVV10", "starting_structure": "a measured one from the Crystallography Open Database"}, "values": {"band_gap_eV": 4.87, "gap_type": "indirect, but nearly direct", "valence_top_at": "zone-boundary point k = (0.5, 0.5, 0.5)", "conduction_bottom_at": "zone-boundary point k = (0.5, 0, 0)", "least_direct_gap_eV": 4.88, "least_direct_gap_at": "zone-boundary point k = (0.5, 0, 0.5)", "band_gap_with_spin_orbit_eV": 4.87}, "ground_state": {"method": "r²SCAN+rVV10", "program": "dft", "energy_above_hull_meV_per_atom": 272, "band_gap_eV": 3.89, "magnetic_order": "none"}, "notes_on_the_results": {"notes": ["Spin–orbit coupling doesn't change the gap in r²SCAN on this structure, and so is taken not to change HSE06's.", "The remaining notes are on the crystal's structure and ground state.", "Its volume ends 6% smaller than in the measured structure from which it began. The calculation leaves out thermal and zero-point expansion."]}, "run_times": {"this_property": ["HSE06 single point with band energies (60 atoms, 12 k-points, bands at 6 k-points): 32 s on 32 vCPUs (Intel Xeon).", "r²SCAN single point, 2 runs (60 atoms): 7 s (16 k-points) and 19 s (72 k-points) on 16 vCPUs (Intel Xeon).", "r²SCAN single point with band energies, 3 runs (60 atoms, 16 k-points): from 12 s (bands at 37 k-points) to 33 s (bands at 95 k-points) on 16 vCPUs (Intel Xeon), summing to 73 s.", "r²SCAN+SOC single point with band energies (60 atoms, 16 k-points, with a search for the band edges over many further k-points): 23 s on 16 vCPUs (Intel Xeon).", "Together these used 50 vCPU-minutes.", "Of these, the runs added for a study of the band edges with spin–orbit coupling (methods run: r²SCAN, r²SCAN+SOC) used 33 vCPU-minutes.", "A calculation may also rest on runs that weren't added for it."]}}